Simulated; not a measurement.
{"formula": "BaLa2In2S7", "space_group": "Pbam", "property": "relaxed structure and ground state", "method": {"name": "optB88-vdW", "program": "VASP 6.6.1", "in_general": "The crystal is relaxed with density functional theory in VASP, a plane-wave PAW code, using optB88-vdW, a nonlocal van der Waals functional, with spin. DFT starts from a learned potential's guess (PET-MAD or PET-OMat) where that lies near the starting structure, and from the starting structure too where the guess goes far. A few collinear magnetic orders are tried wherever a moment survives, and the relaxation keeps the starting symmetry unless such an order lowers it. All this is at 0 K, for perfectly ordered crystals, without zero-point energy, spin–orbit coupling or a Hubbard U. VASP gives the energies, forces and stresses, and our own optimiser moves the atoms and the cell, with the stress corrected for the finite cutoff."}, "values": {"volume_Å3_per_atom": 24.75, "density_g_per_cm3": 4.86, "formation_energy_eV_per_atom": -1.697, "band_gap_eV": 1.21, "least_direct_gap_eV": 1.21, "magnetic_order": "none"}, "structure": {"cell": {"a": 11.651, "b": 12.477, "c": 4.085}, "sites": [["Ba", "2a", 0, 0, 0], ["La", "4g", 0.12, 0.3552, 0], ["In", "4h", 0.2095, 0.6221, 0.5], ["S", "2d", 0, 0.5, 0.5], ["S", "4g", 0.1396, 0.7182, 0], ["S", "4h", 0.0828, 0.1944, 0.5], ["S", "4h", 0.2121, 0.9361, 0.5]], "relaxed_in": "optB88-vdW", "starting_structure": "a calculated one from the Open Quantum Materials Database", "before_relaxation": {"space_group": "Pbam", "cell": {"a": 11.69, "b": 12.489, "c": 4.09}, "sites": [["Ba", "2a", 0, 0, 0], ["La", "4g", 0.1188, 0.3562, 0], ["In", "4h", 0.2098, 0.622, 0.5], ["S", "2d", 0, 0.5, 0.5], ["S", "4g", 0.1402, 0.7166, 0], ["S", "4h", 0.0841, 0.1959, 0.5], ["S", "4h", 0.2139, 0.9366, 0.5]]}}, "notes_on_the_results": {"notes": ["Relaxed BaLa₂In₂S₇: space group Pbam, 24 atoms in the primitive cell, 24.75 Å³ per atom, 4.86 g/cm³", "Neighbours: Ba has 10 S (4 at 3.30, 4 at 3.31 and 2 at 3.87 Å). La has 8 S at 2.90 to 3.28 Å. In has 5 S at 2.49 to 2.88 Å. S1 has 2 In at 2.88 Å and 4 La at 3.06 Å. S2 has 2 In at 2.50 Å (109° apart), 2 La at 3.16 and 3.28 Å and 1 Ba at 3.87 Å. S3 and S4 have 1 In at 2.49 to 2.58 Å, 2 La at 2.90 to 3.00 Å and 2 Ba at 3.30 to 3.31 Å.", "Formation energy: −1.697 eV per atom, from bcc Ba (space group Im-3m), double hcp La (space group P6_3/mmc), tetragonal In (space group I4/mmm) and orthorhombic S₈ (space group Fddd).", "Magnetism: no moments survive from a start with parallel spins.", "Band gap (optB88-vdW): 1.21 eV, direct, at Γ."]}, "run_times": {"this_calculation": ["The learned potential PET-MAD, first guess at the structure, which DFT may not use (24 atoms): 12 s on 4 vCPUs (AMD EPYC).", "VASP, optB88-vdW single point, 2 runs (24 atoms): 4.0 min (12 k-points, spin-polarised, light settings) and 6.2 min (40 k-points) on 32 vCPUs (AMD EPYC).", "The learned potential PET-OMat, finite-difference Hessian to precondition DFT's relaxation (24 atoms): 12 s on 4 vCPUs (AMD EPYC).", "VASP, optB88-vdW relaxation (24 atoms, 12 k-points, 4 steps): 5.8 min on 32 vCPUs (AMD EPYC).", "VASP, optB88-vdW single point with band energies (24 atoms, 20 k-points, bands at 58 k-points): 12 min on 32 vCPUs (AMD EPYC).", "Together these used 15 vCPU-hours."]}}